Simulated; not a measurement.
{"material": "amorphous Al₉₂Si₈ oxide", "nominal_atomic_percent": {"Al": 36.22, "O": 60.63, "Si": 3.15}, "how_its_cells_were_made": "The learned potential PET-MAD-S 1.6 cooled 6 melts of about 100 atoms (starting temperature 3100 to 3600 K) at 69 to 78 K/ps, with its pressure corrected to DFT's, to 45% of their starting temperature, and then to 300 K in a few ps. VASP, in r²SCAN+rVV10 without spin, then relaxed each glass's atoms and volume at 0 K. Springs kept the hot anions from pairing. So fast a quench leaves more disorder than a real glass has, and the composition may really crystallise or unmix.", "cell": "Number 4 of 6. One cell's values scatter about the glass's.", "atoms_in_the_cell": {"Al": 36, "O": 60, "Si": 3}, "structure": {"method": "A learned potential's quench, last relaxed in r²SCAN+rVV10 by our DFT code.", "cubic_cell_side_angstrom": 10.096, "positions_angstrom": {"Al": [[3.03, 8.64, 0.29], [9.53, 0.47, 7.5], [7.94, 6.0, 4.56], [7.57, 2.24, 9.33], [8.63, 8.54, 4.82], [4.61, 2.93, 9.74], [0.22, 3.78, 8.93], [7.89, 9.36, 9.97], [3.33, 4.72, 7.31], [3.59, 0.73, 2.81], [7.45, 0.76, 5.5], [2.05, 2.62, 4.21], [1.66, 2.18, 6.86], [1.82, 1.29, 9.97], [7.96, 7.15, 1.6], [6.71, 7.83, 7.14], [4.2, 7.45, 7.73], [6.09, 4.83, 8.23], [2.56, 9.75, 7.73], [3.81, 3.96, 2.01], [4.9, 6.7, 2.16], [9.09, 2.1, 1.41], [4.46, 1.34, 5.71], [7.08, 4.48, 1.29], [2.94, 5.67, 4.47], [6.28, 9.4, 2.77], [2.62, 5.98, 10.08], [4.2, 8.43, 4.72], [5.65, 4.29, 5.25], [9.17, 3.0, 3.92], [6.08, 2.42, 2.92], [8.3, 3.36, 6.58], [0.23, 8.24, 9.35], [1.13, 7.66, 3.37], [5.4, 0.26, 8.14], [0.64, 4.52, 5.84]], "O": [[2.6, 8.28, 6.7], [6.41, 6.12, 1.49], [6.51, 5.2, 4.11], [0.63, 1.19, 1.17], [1.54, 6.08, 5.94], [8.37, 1.91, 7.7], [3.16, 6.15, 8.32], [0.22, 7.68, 7.67], [9.39, 9.75, 9.0], [7.98, 2.38, 5.12], [9.13, 4.69, 4.86], [3.0, 2.31, 5.66], [3.85, 7.1, 0.83], [4.12, 8.87, 8.8], [8.71, 9.82, 6.14], [4.14, 5.16, 5.77], [8.41, 7.29, 3.41], [1.87, 9.74, 9.35], [6.0, 0.77, 6.44], [7.91, 1.01, 0.52], [1.63, 7.47, 0.01], [5.4, 2.66, 4.59], [7.02, 8.73, 1.37], [5.86, 6.55, 8.06], [8.86, 7.76, 0.17], [1.83, 4.36, 4.34], [3.81, 0.82, 7.4], [0.46, 2.67, 5.37], [9.53, 4.33, 7.4], [1.14, 0.46, 6.91], [8.69, 5.41, 1.46], [3.08, 9.62, 1.72], [9.06, 3.12, 10.03], [3.3, 2.56, 2.89], [2.79, 7.46, 4.12], [3.49, 4.46, 0.39], [7.34, 9.69, 4.15], [3.39, 1.86, 0.18], [4.59, 3.86, 8.17], [5.46, 0.83, 2.51], [5.24, 8.04, 3.31], [7.81, 7.26, 5.88], [5.1, 8.08, 6.26], [5.47, 3.43, 1.57], [6.8, 9.14, 8.41], [9.33, 1.29, 3.11], [1.76, 0.91, 3.62], [0.11, 3.55, 2.41], [0.33, 8.08, 5.0], [1.81, 3.95, 7.22], [6.82, 4.03, 9.61], [4.04, 0.06, 4.52], [3.98, 5.39, 3.01], [1.06, 2.22, 8.67], [5.85, 1.68, 9.13], [7.71, 3.08, 2.46], [6.76, 4.23, 6.7], [0.94, 6.16, 2.49], [0.38, 8.99, 2.55], [0.92, 4.9, 0.14]], "Si": [[1.13, 7.57, 6.38], [0.58, 0.46, 2.65], [0.17, 5.02, 1.65]]}}, "density": {"method": "The volume that VASP's r²SCAN+rVV10 gave after the learned potential's quench.", "known_error": "It was 4% from the measured density (root mean square) in 45 oxide glasses and dense films.", "g_per_cm3": 3.25}, "thermal_conductivity": {"method": "Calculated by the harmonic theory of Allen and Feldman, in r²SCAN+rVV10 without spin, by our plane-wave PAW DFT code. That relaxed the cell's atoms again at its volume, to 0.003 eV/Å, and found its force constants by perturbation theory, at 500 eV and Γ. They were interpolated to 4×4×4 wavevectors, with the long-ranged forces of the Born charges. A mode's diffusivity sums its couplings to the others by the heat flux, and we gave that sum's delta function a Gaussian's standard deviation of 1.6 meV, which is four spacings of the lower half of the modes. The modes have Bose–Einstein statistics, and the structure is frozen at every temperature. Anharmonicity, the long free paths of sound waves, any electrons' heat and a film's interfaces are left out.", "known_error": "It usually reads low, and it failed its check on films. For about 55 bulk oxide glasses at room temperature, it gave a median 0.8 of the measured value, and 0.65 to 1.1 for eight in ten. About a quarter of those were measured as diffusivities, which we multiplied by our own heat capacities. For 19 oxide and nitride films the median was 0.8 too, but that range was 0.5 to 1.6, and it predicted the changes between one laboratory's films no better than assuming none. In–Zn and In–Ga–Zn oxides read 0.45 to 0.75, and no oxide of Hf or Zr could be checked. Other temperatures are nearly unchecked, and the cold values can be much lower still, as Si₃N₄'s was at 100 K.", "cautions": ["Some of these results are doubtful; see the notes after them."], "at_300_k_w_per_m_k": 1.61, "along_x_y_and_z_at_300_k_w_per_m_k": [1.56, 1.73, 1.52], "by_temperature_w_per_m_k": {"100 K": 0.58, "150 K": 0.945, "200 K": 1.23, "250 K": 1.45, "300 K": 1.61, "400 K": 1.81, "500 K": 1.93, "600 K": 2.0}, "notes_on_the_results": {"cautions": ["In this cell, halving or doubling the Gaussian changes the value at 100 K by 13%."]}}, "dielectric_response": {"method": "Perturbation theory in r²SCAN+rVV10 by our DFT code, on a shifted 2×2×2 mesh, with the ions' part from the harmonic modes at Γ. One soft mode can dominate that part in a cell.", "known_error": "These weren't themselves checked against measurements. In 356 oxide cells both constants were a median 2% above those of a method in VASP, whose static constant erred by about 25% against measured oxides. That one was 1.6 to 1.8 times too high for five of nine films with much La or Zr, and only 0.4 to 0.6 of the four highest measured constants, those of Nb₂O₅, SrTa₂O₆, LaLuO₃ and a bismuth borate.", "electronic_dielectric_constant": 2.84, "static_dielectric_constant": 8.78, "mean_born_charges_e": {"Al": 2.81, "O": -1.85, "Si": 3.23}}, "run_times": ["r²SCAN+rVV10 relaxation, perturbation theory with a field and Allen–Feldman sums in our DFT code (99 atoms): 334 s on 16 vCPUs (AMD EPYC)."]}